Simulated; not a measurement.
{"formula": "TlScCl4", "space_group": "P2/c", "property": "effective masses", "method": {"name": "r²SCAN+rVV10 without spin–orbit coupling or phonons, as the bare bands' conductivity masses, averaged over each edge's carriers at 300 K", "program": "The DFT code and BoltzTraP2 26.3.1"}, "notes": ["A carrier's mass is the harmonic mean over directions.", "The distance to the next band is the least at one k-point, among the states within 0.1 eV of the edge.", "Spin–orbit coupling on its heavy atoms can change the masses markedly.", "Coordinates of k are in the reciprocal axes of the conventional cell.", "The remaining notes are on the crystal's structure and ground state.", "The gap of a halide in r²SCAN+rVV10 is typically 25 to 35% too narrow, by our tests."], "caution": "Some of these results are doubtful; see the notes after them.", "values": {"electron_mass_mₑ": 4.3, "electron_masses_by_direction_mₑ": {"along b": 3.6, "at 9° from [101]": 4.1, "at 7° from [10−1]": 5.6}, "electron_density_of_states_mass_mₑ": 5.5, "effective_density_of_conduction_states_at_300_K_per_cm3": 3.3e+20, "conduction_bottom_at": "near k = (0.1, 0.5, −0.37)", "distance_to_the_next_conduction_band_eV": 0.0, "hole_mass_mₑ": 1.3, "hole_masses_by_direction_mₑ": {"at 2° from [101]": 0.71, "along b": 1.2, "at 4° from [10−1]": 7.8}, "hole_density_of_states_mass_mₑ": 1.8, "effective_density_of_valence_states_at_300_K_per_cm3": 5.8e+19, "valence_top_at": "zone-boundary point k = (0.5, 0.5, 0)", "distance_to_the_next_valence_band_eV": 0.19}, "structure": {"cell": {"a": 6.504, "b": 8.602, "c": 6.276, "beta": 83.75}, "sites": [["Tl", "2e", 0, 0.1364, 0.25], ["Sc", "2f", 0.5, 0.633, 0.25], ["Cl", "4g", 0.2724, 0.1735, 0.6332], ["Cl", "4g", 0.2821, 0.4153, 0.0964]], "relaxed_in": "r²SCAN+rVV10", "starting_structure": "a calculated one, made by putting other elements into a structure from the Materials Project or the Crystallography Open Database and relaxing it with the learned potential PET-OMat"}, "ground_state": {"method": "r²SCAN+rVV10", "program": "dft", "energy_above_hull_meV_per_atom": 47, "magnetic_order": "none"}, "notes_on_the_results": {"notes": ["The remaining notes are on the crystal's structure and ground state.", "Another structure of this formula, one built by analogy with a form of NaScCl₄, in space group Pbcn, lies 13 meV per atom below the crystal."], "on_the_method": {"known_error": "We have no test on bands as narrow as its electrons', whose masses depend strongly on the functional, and whose real carriers often hop as small polarons, while in our tests the holes' masses of nine semiconductors were 13% off HSE06's."}}, "run_times": {"this_property": ["r²SCAN+rVV10 single point with band energies, 5 runs (12 atoms, 36 k-points): from 5 s (bands at 52 k-points) to 22 s (bands at 320 k-points) on 16 vCPUs, summing to 65 s.", "r²SCAN+rVV10 single point with band energies, 2 runs (12 atoms, 36 k-points): 7 s (bands at 1 k-point) and 8 s (bands at 5 k-points) on 4 vCPUs (Intel Xeon).", "BoltzTraP2, band interpolation and Boltzmann transport (12 atoms, 8 bands, 564 irreducible k-points): 35 s on 4 vCPUs (AMD EPYC).", "Together these used 21 vCPU-minutes."]}}